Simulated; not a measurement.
{"formula": "K4HCl2F", "space_group": "P2/m", "property": "effective masses", "method": {"name": "r²SCAN+rVV10 without spin–orbit coupling or phonons, as the bare bands' conductivity masses, averaged over each edge's carriers at 300 K", "program": "The DFT code and BoltzTraP2 26.3.1", "known_error": "We have no test on bands as narrow as its holes', whose masses depend strongly on the functional, and whose real carriers often hop as small polarons, while in our tests the electrons' masses of 12 semiconductors were 8% off HSE06's."}, "notes": ["A carrier's mass is the harmonic mean over directions.", "The distance to the next band is the least at one k-point, among the states within 0.1 eV of the edge.", "Values are capped at 50 mₑ. A heavier mass is only rough, and the interpolation's noise can make it far too light.", "Coordinates of k are in the reciprocal axes of the conventional cell.", "The remaining notes are on the crystal's structure and ground state.", "The gap in r²SCAN+rVV10 is typically 20 to 30% too narrow, by our tests."], "values": {"electron_mass_mₑ": 1.0, "electron_masses_by_direction_mₑ": {"along b": 0.86, "at 8° from the normal to the ab plane": 1.0, "at 8° from a": 1.2}, "electron_density_of_states_mass_mₑ": 0.97, "effective_density_of_conduction_states_at_300_K_per_cm3": 2.4e+19, "conduction_bottom_at": "zone-boundary point k = (0.5, 0, 0)", "distance_to_the_next_conduction_band_eV": 0.96, "hole_mass_mₑ": 7.3, "hole_masses_by_direction_mₑ": {"along b": 2.7, "at 15° from c": 26, "at 15° from the normal to the bc plane": "over 50"}, "hole_density_of_states_mass_mₑ": 8.6, "effective_density_of_valence_states_at_300_K_per_cm3": 6.4e+20, "valence_top_at": "zone-boundary point k = (0.5, 0.5, 0)", "distance_to_the_next_valence_band_eV": 1.68}, "structure": {"cell": {"a": 7.127, "b": 4.118, "c": 7.194, "beta": 109.26}, "sites": [["K", "2m", 0.2679, 0, 0.7853], ["K", "2n", 0.2464, 0.5, 0.2178], ["H", "1a", 0, 0, 0], ["Cl", "1f", 0, 0.5, 0.5], ["Cl", "1g", 0.5, 0, 0.5], ["F", "1e", 0.5, 0.5, 0]], "relaxed_in": "r²SCAN+rVV10", "starting_structure": "a calculated one from the Alexandria database"}, "ground_state": {"method": "r²SCAN+rVV10", "program": "dft", "energy_above_hull_meV_per_atom": 32, "magnetic_order": "none"}, "notes_on_the_results": {"notes": ["Holes, whose edge lies at the zone-boundary point k = (0.5, 0.5, 0): 2.74 mₑ along b, 26.5 at 15° from c and 180 at 15° from the normal to the bc plane, with a harmonic mean of 7.34. Their density-of-states mass, with all bands and valleys, is 8.64 mₑ. At the edge's own wavevector, the next band lies 1.80 eV lower. Among the states within 0.1 eV of the edge, that vertical distance falls to about 1.68 eV."]}, "run_times": {"this_property": ["r²SCAN+rVV10 single point with band energies (8 atoms, 54 k-points, bands at 78 k-points): 11 s on 4 vCPUs (Intel Xeon).", "r²SCAN+rVV10 single point with band energies, 4 runs (8 atoms, 54 k-points): from 5 s (bands at 320 k-points) to 11 s (bands at 293 k-points) on 16 vCPUs (Intel Xeon), summing to 32 s.", "BoltzTraP2, band interpolation and Boltzmann transport (8 atoms, 2 bands, 514 irreducible k-points): 5 s on 4 vCPUs (AMD EPYC).", "Together these used 9.6 vCPU-minutes."]}}